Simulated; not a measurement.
{"series": "PO*, on the clean faces of conductors", "what_changes": "the face", "about": "These values are gathered from the members' own records, and the series may have further members that aren't given here. A pair of members is compared in the methods that have both. The methods disagree on it if two put it in opposite orders, each by more than any stated margin, and it's otherwise too close to tell if one is within that margin. Signs are counted likewise. A percentage is null where the mean size is within the margin. Agreement between methods doesn't show that they're right.", "quantities": [{"quantity": "the energy of H2O(g) + PH3(g) → PO* + 2.5 H2(g), in eV", "methods_and_checks": ["Plane-wave PAW DFT. rev-vdW-DF2 made the structures and vibrations, from starts that learned potentials proposed, and r²SCAN+rVV10, optB88-vdW and RPBE are single points on those structures. optB88-vdW is close kin to rev-vdW-DF2, so their agreement shows little, and RPBE has no dispersion, so it binds large fragments too weakly. A star marks what is adsorbed. Each fragment is alone in its cell on a clean face, where a film that grows is crowded and rough. Energies are electronic, with no zero-point energy unless they say so. Against 9 binding energies of H, O and small molecules on Ru, Rh and Ir, derived from measurements, the mean absolute error was 0.33 eV (29% of the mean size) in rev-vdW-DF2, 0.49 (43%) in r²SCAN+rVV10, 0.33 (29%) in optB88-vdW and 0.29 (25%) in RPBE. In rev-vdW-DF2, all of them were too strong. RPBE's error is mostly that of NH₃ and two alkanes, which it binds too weakly or not at all. In rev-vdW-DF2, 7 differences between them of over 0.2 eV (0.61 on average) were 25% off, and 100% had the right sign. So rev-vdW-DF2 missed our pass mark (0.2 eV and 25%, with differences under 50% off and 85% right in sign). Trends between faces are barely tested. No measured case had a halogen, a precursor or a large ligand, or was on Mo or a compound. No measured case had B, Si, P, a bare cluster or a C–C scission, and the error in an energy of formation grows with each atom."], "members": [{"member": "Al₃Sc(111)", "rev-vdW-DF2": -1.44, "r²SCAN+rVV10": -1.33, "optB88-vdW": -1.57, "RPBE": -0.67}, {"member": "Al₃Ta(110)", "rev-vdW-DF2": -1.01, "r²SCAN+rVV10": -0.88, "optB88-vdW": -1.11, "RPBE": -0.39}, {"member": "Al₃Ti(110)", "rev-vdW-DF2": -1.19, "r²SCAN+rVV10": -1.0, "optB88-vdW": -1.27, "RPBE": -0.36}, {"member": "C54-TiSi₂(111)", "rev-vdW-DF2": -0.98, "r²SCAN+rVV10": -0.84, "optB88-vdW": -1.02, "RPBE": -0.27}, {"member": "Co(0001)", "rev-vdW-DF2": -1.52, "r²SCAN+rVV10": -1.19, "optB88-vdW": -1.52, "RPBE": -0.87}, {"member": "CoAl(110)", "rev-vdW-DF2": -1.84, "r²SCAN+rVV10": -1.98, "optB88-vdW": -1.81, "RPBE": -1.3}, {"member": "CoSi(100)", "note": "It has a moment, but r²SCAN+rVV10 would make the whole slab a magnet. So that method ran without spin, and its energy includes rev-vdW-DF2's change with spin, of -0.01 eV.", "rev-vdW-DF2": -1.22, "r²SCAN+rVV10": -1.28, "optB88-vdW": -1.2, "RPBE": -0.52}, {"member": "CoSi₂(111)", "rev-vdW-DF2": -1.23, "r²SCAN+rVV10": -1.26, "optB88-vdW": -1.25, "RPBE": -0.61}, {"member": "CsCl-type RuSi(110)", "rev-vdW-DF2": -1.0, "r²SCAN+rVV10": -0.85, "optB88-vdW": -1.12, "RPBE": -0.28}, {"member": "Ir(111)", "rev-vdW-DF2": -2.22, "r²SCAN+rVV10": -2.45, "optB88-vdW": -2.18, "RPBE": -1.65}, {"member": "Ir(211)", "rev-vdW-DF2": -2.56, "r²SCAN+rVV10": -2.91, "optB88-vdW": -2.46, "RPBE": -1.91}, {"member": "IrAl(110)", "rev-vdW-DF2": -1.73, "r²SCAN+rVV10": -1.75, "optB88-vdW": -1.77, "RPBE": -1.05}, {"member": "IrSi(011)", "rev-vdW-DF2": -1.91, "r²SCAN+rVV10": -1.95, "optB88-vdW": -1.93, "RPBE": -1.24}, {"member": "MnP-type RhSi(011)", "rev-vdW-DF2": -1.52, "r²SCAN+rVV10": -1.44, "optB88-vdW": -1.58, "RPBE": -0.83}, {"member": "Mo(110)", "rev-vdW-DF2": -2.48, "r²SCAN+rVV10": -2.53, "optB88-vdW": -2.51, "RPBE": -1.7}, {"member": "Mo(321)", "rev-vdW-DF2": -3.05, "r²SCAN+rVV10": -3.22, "optB88-vdW": -3.0, "RPBE": -2.27}, {"member": "Mo₃Si(110)", "rev-vdW-DF2": -1.22, "r²SCAN+rVV10": -1.08, "optB88-vdW": -1.27, "RPBE": -0.53}, {"member": "NbSi₂(10-12)", "note": "In DFT 1 of its 5 starts didn't stay whole, and the lowest of those became O* + P*, so this minimum may be a high and short-lived one, whose energy is no guide to how strongly the face binds it.", "rev-vdW-DF2": -1.34, "r²SCAN+rVV10": -1.2, "optB88-vdW": -1.38, "RPBE": -0.55}, {"member": "NiAl(110)", "rev-vdW-DF2": -1.01, "r²SCAN+rVV10": -1.02, "optB88-vdW": -1.07, "RPBE": -0.32}, {"member": "NiSi(111)", "rev-vdW-DF2": -1.74, "r²SCAN+rVV10": -1.87, "optB88-vdW": -1.81, "RPBE": -1.09}, {"member": "NiSi₂(111)", "rev-vdW-DF2": -1.09, "r²SCAN+rVV10": -1.07, "optB88-vdW": -1.16, "RPBE": -0.5}, {"member": "Pt(111)", "rev-vdW-DF2": -2.3, "r²SCAN+rVV10": -2.58, "optB88-vdW": -2.28, "RPBE": -1.71}, {"member": "PtSi(011)", "rev-vdW-DF2": -1.26, "r²SCAN+rVV10": -1.34, "optB88-vdW": -1.29, "RPBE": -0.66}, {"member": "Rh(100)", "rev-vdW-DF2": -2.75, "r²SCAN+rVV10": -2.98, "optB88-vdW": -2.7, "RPBE": -2.17}, {"member": "Rh(111)", "rev-vdW-DF2": -2.24, "r²SCAN+rVV10": -2.43, "optB88-vdW": -2.23, "RPBE": -1.67}, {"member": "Rh(211)", "rev-vdW-DF2": -2.72, "r²SCAN+rVV10": -3.03, "optB88-vdW": -2.64, "RPBE": -1.95}, {"member": "RhAl(110)", "rev-vdW-DF2": -1.46, "r²SCAN+rVV10": -1.43, "optB88-vdW": -1.5, "RPBE": -0.75}, {"member": "Ru(0001)", "rev-vdW-DF2": -2.06, "r²SCAN+rVV10": -2.19, "optB88-vdW": -2.05, "RPBE": -1.51}, {"member": "Ru(10-15)", "rev-vdW-DF2": -2.79, "r²SCAN+rVV10": -3.02, "optB88-vdW": -2.72, "RPBE": -2.03}, {"member": "RuAl(100)", "rev-vdW-DF2": -1.61, "r²SCAN+rVV10": -1.46, "optB88-vdW": -1.71, "RPBE": -0.99}, {"member": "TaSi₂(10-12)", "note": "In DFT 1 of its 5 starts didn't stay whole, and the lowest of those became O* + P*, so this minimum may be a high and short-lived one, whose energy is no guide to how strongly the face binds it.", "rev-vdW-DF2": -1.29, "r²SCAN+rVV10": -1.17, "optB88-vdW": -1.33, "RPBE": -0.5}, {"member": "γ-TiAl(110)", "rev-vdW-DF2": -1.61, "r²SCAN+rVV10": -1.47, "optB88-vdW": -1.73, "RPBE": -0.67}, {"member": "δ-Ni₂Si(100)", "rev-vdW-DF2": -1.05, "r²SCAN+rVV10": -1.11, "optB88-vdW": -1.01, "RPBE": -0.29}, {"member": "θ-CuAl₂(001)", "rev-vdW-DF2": -1.85, "r²SCAN+rVV10": -1.85, "optB88-vdW": -2.02, "RPBE": -1.32}], "agreement": {"margin": 0.05, "all methods but RPBE": {"on_each_member's_sign": {"agree": 34, "disagree": 0}, "on_each_pair's_order": {"agree": 490, "disagree": 20, "too_close_to_tell": 51}}, "all methods": {"on_each_member's_sign": {"agree": 34, "disagree": 0}, "on_each_pair's_order": {"agree": 479, "disagree": 25, "too_close_to_tell": 57}}, "r²SCAN+rVV10 against rev-vdW-DF2": {"on_each_member's_sign": {"agree": 34, "disagree": 0}, "on_each_pair's_order": {"agree": 503, "disagree": 12, "too_close_to_tell": 46}, "mean_difference": -0.0256, "mean_absolute_difference_as_percent_of_the_mean_size": 7.9, "mean_absolute_difference_in_changes_between_members_as_percent_of_their_mean_size": 27.6}, "optB88-vdW against rev-vdW-DF2": {"on_each_member's_sign": {"agree": 34, "disagree": 0}, "on_each_pair's_order": {"agree": 517, "disagree": 1, "too_close_to_tell": 43}, "mean_difference": -0.0268, "mean_absolute_difference_as_percent_of_the_mean_size": 3.3, "mean_absolute_difference_in_changes_between_members_as_percent_of_their_mean_size": 10.9}, "RPBE against rev-vdW-DF2": {"on_each_member's_sign": {"agree": 34, "disagree": 0}, "on_each_pair's_order": {"agree": 504, "disagree": 9, "too_close_to_tell": 48}, "mean_difference": 0.681, "mean_absolute_difference_as_percent_of_the_mean_size": 39.7, "mean_absolute_difference_in_changes_between_members_as_percent_of_their_mean_size": 15.8}}}]}